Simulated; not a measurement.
{"formula": "SrCuAs", "space_group": "P6_3/mmc", "property": "point defect", "of": {"defect": "Ge on As's site"}, "method": {"name": "r²SCAN supercell at one k-point, searched from several starting structures in PBEsol, corrected for its size, and set against HSE06's band edges", "program": "VASP 6.6.1, with our DFT code for the band edges and the permittivity, and pydefect 0.10.1 for the correction", "known_error": "Twenty-four acceptors' levels were 0.26 eV from measured ones on average, and mostly too deep; formation energies were 0.5 eV off for Schottky and Frenkel pairs, nearly all in halides, and a like calculation of neutral oxygen vacancies was 0.8 eV off."}, "notes": ["Charges from +1 to −1 were calculated, in a supercell of 48 atoms whose images lie 11.2 Å apart. There, at one mean-value k-point, away from Γ, VASP relaxed eight defect structures with PBEsol, and then, with r²SCAN, the best at each charge that the defect held. A relaxation stops, often at its first step in the second functional, once it is predicted to gain under 4 meV more in the first or 8 meV in the second, and that gain is counted. One that runs out of steps may have up to 50 meV left. The size correction (after Kumagai and Oba) uses a static permittivity of 16.5 to 19.2 by axis.", "Only the nearest neighbours are listed, so longer bonds may be left out."], "caution": "Some of these results are doubtful; see the notes after them.", "values": {"host_band_gap_eV": 0.54, "stable_charges": [0, -1], "further_charges_may_be_stable": true, "transition_levels": [{"charges": "0/-1", "above_valence_band_eV": null, "below_conduction_band_eV": null}], "formation_energy_with_fermi_level_at_valence_band_top_eV": {"0": null, "-1": 0.19}, "formation_energy_with_fermi_level_in_mid_gap_eV": -0.08, "growth_for_these_energies": {"favours_the_defect": "most", "chemical_potentials_from_elements_at_0_K_eV": {"Ge": -0.52, "As": -1.76}, "in_equilibrium_with": ["elemental Cu", "solid Sr₃As₂ (structure by analogy)", "solid Sr₂CuGe₃ from Alexandria"]}}, "structure": {"cell": {"a": 4.248, "c": 8.566}, "sites": [["Sr", "2a", 0, 0, 0], ["Cu", "2c", "1/3", "2/3", 0.25], ["As", "2d", "1/3", "2/3", 0.75]], "relaxed_in": "r²SCAN", "starting_structure": "a calculated one from the Materials Project"}, "ground_state": {"method": "r²SCAN", "program": "our DFT code", "energy_above_hull_meV_per_atom": 0, "magnetic_order": "none"}, "notes_on_the_results": {"notes": ["Aligned by the mean electrostatic potential, HSE06's valence-band top lies 0.31 eV below r²SCAN's, and its conduction-band bottom 0.13 eV above r²SCAN's, whose gap is 0.10 eV with the supercell's settings. Unless it is said below, a deep level stays put while those edges move, so its depth changes by that edge's shift.", "The level (0/−1) isn't settled: at a charge of 0, not every starting structure settled in the search for a distortion that traps its hole. It isn't known whether the defect can turn positive.", "At a charge of −1, it has 3 Cu at 2.43 Å and 6 Sr at 3.23 Å, where As had 3 Cu at 2.45 Å and 6 Sr at 3.26 Å.", "These further numbers aren't settled. By r²SCAN's own states, at +1, 0 and −1, (0/−1) lies 0.24 eV inside the valence band. A carrier in a wide orbital is counted from its band edge there, and moves with it from r²SCAN to HSE06. The energy of so spread a hole depends on the cell. At its one k-point, the perfect crystal's highest filled level lies 0.48 eV below the valence-band top.", "These numbers aren't settled, and are only for information. With the Fermi level at the valence-band top, the formation energy came out at 0.18 eV or less at a charge of 0. A bound isn't a run's energy, but that of the next charge with a weakly bound carrier added.", "With the Fermi level at the valence-band top, the formation energy is 0.85 eV at a charge of +1. By these runs that charge is never stable, and in a larger cell the defect may not keep it.", "With the Fermi level less than 0.35 eV below the conduction-band bottom its energy is below zero, so it would form until it had pushed the Fermi level back.", "The remaining notes are on the crystal's structure and ground state.", "In r²SCAN, a gap as narrow as this crystal's is often half the real one, or less."]}, "run_times": {"this_property": ["Our DFT code, r²SCAN single point (6 atoms, 81 k-points): 6 s on 4 vCPUs (AMD EPYC).", "Our DFT code, HSE06 single point with band energies, 2 runs (6 atoms, 196 k-points): 44 s (bands at 3 k-points) and 57 s (bands at 1 k-point) on 16 vCPUs (AMD EPYC).", "Our DFT code, r²SCAN single point with band energies (6 atoms, 196 k-points, bands at 4 k-points): 8 s on 4 vCPUs (AMD EPYC).", "Our DFT code, r²SCAN DFPT Γ-point phonons, permittivity and Born charges with their ground state (6 atoms, 405 k-points, further k-points of its own for the field's response): 66 s on 16 vCPUs (AMD EPYC).", "pydefect, finite-size charge corrections, 8 runs: 2 s each on 4 vCPUs, summing to 16 s.", "Its runs, timed or not, include those on the perfect crystal, and any on an element, but not those behind its hull of competing phases."]}}